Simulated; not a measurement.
{"formula": "Ba2In17", "space_group": "R-3m", "property": "electric field gradients and quadrupole couplings", "method": {"name": "r²SCAN", "program": "dft", "known_error": "In our tests on 74 crystals, 83 quadrupole couplings of various elements lay typically 10% from the measured ones, and within 25% four times in five, though small ones can be far off."}, "notes": ["The gradients are for atoms at rest. Vzz is the tensor's principal value of largest size. A coupling is the size of eQVzz/h, for the isotope's tabulated quadrupole moment Q (Stone, IAEA, INDC(NDS)-0833, 2021). A site's number counts its element's sites in the structure's order.", "Spin–orbit coupling is left out, which can move the gradients at and beside In. In our tests it moved some heavy elements' by next to nothing, and Bi's in Bi₂Se₃ by over half."], "caution": "Some of these results are doubtful; see the notes after them.", "structure": {"cell": {"a": 10.784, "c": 16.189}, "sites": [["Ba", "6c", 0, 0, 0.3361], ["In", "6c", 0, 0, 0.0989], ["In", "9d", 0.5, 0, 0.5], ["In", "18f", 0.292, 0, 0], ["In", "18h", 0.1617, 0.8383, 0.4784]], "relaxed_in": "r²SCAN", "starting_structure": "a calculated one from the Alexandria database"}, "values": {"sites": {"Ba": {"Vzz_1e21_V_per_m2": 1.05, "asymmetry": 0.0, "isotope": "137Ba", "quadrupole_coupling_size_MHz": 6.0, "highest_NQR_line_MHz": 3.0}, "In1": {"Vzz_1e21_V_per_m2": -3.29, "asymmetry": 0.0, "Vzz_axis": "along c (towards a neighbouring In)", "isotope": "115In", "quadrupole_coupling_size_MHz": 61.5, "highest_NQR_line_MHz": 10.2}, "In2": {"Vzz_1e21_V_per_m2": -2.55, "asymmetry": 0.72, "Vzz_axis": "at right angles to c", "isotope": "115In", "quadrupole_coupling_size_MHz": 47.6, "highest_NQR_line_MHz": 7.6}, "In3": {"Vzz_1e21_V_per_m2": -4.3, "asymmetry": 0.16, "Vzz_axis": "at 32° to its shortest bond (to In)", "isotope": "115In", "quadrupole_coupling_size_MHz": 80.2, "highest_NQR_line_MHz": 13.3}, "In4": {"Vzz_1e21_V_per_m2": 3.51, "asymmetry": 0.61, "Vzz_axis": "at 83° to its shortest bond (to In)", "isotope": "115In", "quadrupole_coupling_size_MHz": 65.6, "highest_NQR_line_MHz": 10.6}}}, "ground_state": {"method": "r²SCAN", "program": "dft", "energy_above_hull_meV_per_atom": 70, "magnetic_order": "none"}, "notes_on_the_results": {"notes": ["At In2, a coarser mesh of k-points changes the gradient by 18%.", "At In4, a coarser mesh of k-points changes the gradient by 8%.", "By Löwdin's projections, In1's p orbital along the axis of Vzz holds 0.59 electrons, and the two across it 0.52 each on average; In3's p orbital along the axis of Vzz holds 0.64 electrons, and the two across it 0.58 each on average; In4's p orbital along the axis of Vzz holds 0.58 electrons, and the two across it 0.63 each on average. These counts move charge from anions to cations, so they compare only between sites with like neighbours, and to about 0.03 electron. In our tests an imbalance of under 0.2 electron followed the gradient poorly.", "At Ba, a coarser mesh of k-points may change the gradient by up to a quarter, or by 0.04 × 10²¹ V/m² where it is small."]}, "run_times": {"this_property": ["r²SCAN single point with electric field gradients, 2 runs (19 atoms): 11 s (175 k-points) and 20 s (400 k-points) on 16 vCPUs (AMD EPYC).", "r²SCAN single point (19 atoms, 175 k-points): 23 s on 16 vCPUs (Intel Xeon).", "Together these used 14 vCPU-minutes."]}}